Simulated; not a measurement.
{"formula": "KNaZnO2", "space_group": "C2/c", "property": "electronic permittivity and Born charges", "method": {"name": "HSE06 perturbation theory, with the ions held, on the structure from r²SCAN", "program": "dft", "known_error": "In our tests of HSE06 on 19 crystals without moments, the electronic permittivity was typically 2% from the measured one, and at worst 35% too low."}, "notes": ["The indices and the reflectance, at normal incidence, hold well below the gap and above the vibrations, and the polarisability is by Clausius and Mossotti's relation. A single permittivity is a mean over directions, and the single index and the reflectance follow from the mean electronic permittivity. The principal indices are listed lowest first, and the birefringence is their spread.", "Tensors have x along a and y in the plane of a and b, and a Born tensor is that of the atom at its site's listed position, with a row for each direction of the field.", "The structure's stability wasn't tested in HSE06.", "The remaining notes are on the crystal's structure and ground state.", "A measured crystal that otherwise matches it is reported with a distortion to a lower symmetry, which the calculated one lacks.", "The gap of an oxide of Zn, Cd, In or tetravalent Sn in r²SCAN is often half the real one."], "structure": {"cell": {"a": 6.986, "b": 9.611, "c": 5.514, "beta": 126.23}, "sites": [["K", "4e", 0, 0.1254, 0.25], ["Na", "4e", 0, 0.7711, 0.25], ["Zn", "4e", 0, 0.4901, 0.25], ["O", "8f", 0.181, 0.3925, 0.1326]], "relaxed_in": "r²SCAN", "starting_structure": "a measured one from the Crystallography Open Database"}, "values": {"electronic_permittivity": 2.9, "refractive_index": 1.7, "principal_refractive_indices": [1.667, 1.67, 1.77], "birefringence": 0.103, "reflectance_below_the_gap": 0.068, "electronic_polarisability_Å3_per_formula_unit": 6.91, "electronic_permittivity_tensor": [[2.89, 0, -0.16], [0, 2.79, 0], [-0.16, 0, 3.02]], "born_charges_e": [{"site": "K", "mean": 1.17, "tensor": [[1.15, 0, 0.11], [0, 1.15, 0], [0.08, 0, 1.2]]}, {"site": "Na", "mean": 0.98, "tensor": [[0.94, 0, 0.01], [0, 1.07, 0], [0.03, 0, 0.92]]}, {"site": "Zn", "mean": 1.73, "tensor": [[1.74, 0, -0.48], [0, 1.41, 0], [-0.44, 0, 2.03]]}, {"site": "O", "mean": -1.94, "tensor": [[-1.91, 0.24, 0.18], [0.24, -1.82, 0.18], [0.16, 0.22, -2.08]]}]}, "ground_state": {"method": "r²SCAN", "program": "dft", "energy_above_hull_meV_per_atom": 0, "magnetic_order": "none"}, "notes_on_the_results": {"notes": ["The remaining notes are on the crystal's structure and ground state.", "The crystal's relaxation began in space group P2_1/c with 20 atoms in the primitive cell, and ended within 0.03 Å of the higher symmetry of space group C2/c."]}, "run_times": {"this_property": ["HSE06 single point (10 atoms, 36 k-points): 10 s on 16 vCPUs (AMD EPYC).", "HSE06 DFPT permittivity and Born charges with their ground state (10 atoms, 36 k-points, further k-points of its own for the field's response): 52 s on 16 vCPUs (AMD EPYC).", "Together these used 17 vCPU-minutes."]}}